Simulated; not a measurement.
{"formula": "Ti5Pd", "space_group": "P4/mmm", "property": "magnetic moments under pressure", "method": {"name": "r²SCAN, from cells of slightly less and more volume with the shape and atoms relaxed, at 0 K", "program": "dft", "known_error": "In our tests of r²SCAN on three strongly magnetic metals, the net moment's fall with pressure was within 12% of the measured one in two of them, but three times too small in YFe₂, and in 29 crystals whose d ln m/d ln V was 1 or more, another meta-GGA found no magnetic order in half, and typically differed by a factor of two in the rest."}, "notes": ["The remaining notes are on the crystal's structure and ground state.", "r²SCAN can give a metal moments that are too large, or that the real one lacks, and can choose the wrong order."], "caution": "The crystal's structure or ground state is in some doubt; see the notes after the results.", "values": {"log_moment_slope_with_log_volume": 4.21, "hydrostatic_bulk_modulus_GPa": 115}, "structure": {"cell": {"a": 3.078, "c": 10.599}, "sites": [["Ti", "1a", 0, 0, 0], ["Ti", "2g", 0, 0, 0.3446], ["Ti", "2h", 0.5, 0.5, 0.1783], ["Pd", "1d", 0.5, 0.5, 0.5]], "relaxed_in": "r²SCAN", "starting_structure": "a calculated one from the Alexandria database"}, "ground_state": {"method": "r²SCAN", "program": "dft", "energy_above_hull_meV_per_atom": 53, "magnetic_order": "antiferromagnetic"}, "notes_on_the_results": {"notes": ["With 2% less and more volume (steps of 0.02 in ln V), and the shape and atoms relaxed, in the same magnetic order, the pressure changes by +2.35 and −2.25 GPa, which is a bulk modulus of 115 GPa. Each 1% of volume changes a by 0.11% and c by 0.79%.", "The integral of the spin density's size, which is 0.39 μB per atom, changes by −9.22% when squeezed and by +7.61% when stretched, so d ln m/d ln V is 4.21.", "The remaining notes are on the crystal's structure and ground state.", "Another structure of this formula, one from Alexandria in space group Cmmm, lies 9 meV per atom below the crystal."]}, "run_times": {"this_property": ["r²SCAN relaxation in a fixed cell, 7 runs (12 atoms, 432 k-points, spin-polarised): from 12 s (1 step) to 92 s (3 steps) on 16 vCPUs, summing to 5.3 min."]}}